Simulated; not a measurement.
{"series": "Monolayers of α-In₂Se₃'s type, with Se–Al–X–In–Se from the bottom", "what_changes": "the element X", "about": "These values are gathered from the members' own records, and the series may have further members that aren't given here. A pair of members is compared in the methods that have both. The methods disagree on it if two put it in opposite orders, each by more than any stated margin, and it's otherwise too close to tell if one is within that margin. Signs are counted likewise. A percentage is null where the mean size is within the margin. Agreement between methods doesn't show that they're right.", "quantities": [{"quantity": "the size of the polarisation, in pC/m", "methods_and_checks": ["Plane-wave PAW DFT in VASP, for free-standing layers with static nuclei, each in its method's own structure. Any values in HSE06 or the RPA are instead single points on the r²SCAN+rVV10 structures. Each layer's type of structure is assumed, and it may never have been made in that form. The cell is hexagonal, with 5 atoms. In the polar form the planes are stacked as AbBcA from the bottom, so that the lower metal is fourfold and the upper one sixfold, and reversal swaps those. The polar shift is the middle anion's height over the metals' mean. A metal counts as sixfold if its second distance to that anion is under 1.38 times its first, unless both metals' are over 1.3 times and they have slid over 0.3 of the lattice constant from the stacking AbCaB. The barrier is the top of the path over the polar form, with that form's lattice held. Polarisations, energies and gaps weren't checked against measurements. r²SCAN+rVV10's polar displacements are 21% off those measured in bulk crystals."], "members": [{"member": "AlInSSe₂ (Se–Al–S–In–Se from the bottom)", "note": "HSE06's barrier is on r²SCAN's path and lattice, with both metals fourfold, since it's lower there. Its two polarities differ, and r²SCAN+rVV10's barrier back is 52 meV.", "r²SCAN+rVV10": 14.38, "r²SCAN": 14.07, "PBEsol": 13.07, "LDA": 13.43, "HSE06": 14.45}, {"member": "AlInSe₂Te (Se–Al–Te–In–Se from the bottom)", "note": "In PBEsol and LDA it's unstable, and is left out. In r²SCAN+rVV10, r²SCAN, PBEsol and LDA another form lies lower. Its two polarities differ, and r²SCAN+rVV10's barrier back is 62 meV. In r²SCAN+rVV10, r²SCAN, PBEsol and LDA its energies are single points with 18×18 k-points, which is finer than in most cases. Its HSE06 values are at 500 eV and 9×9 k-points, which is finer than in most cases. Its own record lists a doubt.", "r²SCAN+rVV10": 12.55, "r²SCAN": 12.38, "HSE06": 12.55}, {"member": "AlInSe₃ (Se–Al–Se–In–Se from the bottom)", "note": "In r²SCAN+rVV10, r²SCAN, PBEsol and LDA another form lies lower. Its two polarities differ, and r²SCAN+rVV10's barrier back is 62 meV. In PBEsol and LDA its energies are single points with 18×18 k-points, which is finer than in most cases.", "r²SCAN+rVV10": 13.85, "r²SCAN": 13.62, "PBEsol": 12.42, "LDA": 12.71, "HSE06": 13.86}], "agreement": {"margin": 0.1, "all methods": {"on_each_member's_sign": {"agree": 3, "disagree": 0}, "on_each_pair's_order": {"agree": 3, "disagree": 0}}, "r²SCAN against r²SCAN+rVV10": {"on_each_member's_sign": {"agree": 3, "disagree": 0}, "on_each_pair's_order": {"agree": 3, "disagree": 0}, "mean_difference": -0.237, "mean_absolute_difference_as_percent_of_the_mean_size": 1.7, "mean_absolute_difference_in_changes_between_members_as_percent_of_their_mean_size": 7.7}, "HSE06 against r²SCAN+rVV10": {"on_each_member's_sign": {"agree": 3, "disagree": 0}, "on_each_pair's_order": {"agree": 3, "disagree": 0}, "mean_difference": 0.0267, "mean_absolute_difference_as_percent_of_the_mean_size": 0.2, "mean_absolute_difference_in_changes_between_members_as_percent_of_their_mean_size": 3.8}, "PBEsol against r²SCAN+rVV10": {"on_each_member's_sign": {"agree": 2, "disagree": 0}, "on_each_pair's_order": {"agree": 1, "disagree": 0}, "mean_difference": -1.37, "mean_absolute_difference_as_percent_of_the_mean_size": 9.7, "mean_absolute_difference_in_changes_between_members_as_percent_of_their_mean_size": 22.6}, "LDA against r²SCAN+rVV10": {"on_each_member's_sign": {"agree": 2, "disagree": 0}, "on_each_pair's_order": {"agree": 1, "disagree": 0}, "mean_difference": -1.04, "mean_absolute_difference_as_percent_of_the_mean_size": 7.4, "mean_absolute_difference_in_changes_between_members_as_percent_of_their_mean_size": 35.8}}}, {"quantity": "the barrier to uniform reversal with the lattice held, in meV per cell", "methods_and_checks": ["Plane-wave PAW DFT in VASP, for free-standing layers with static nuclei, each in its method's own structure. Any values in HSE06 or the RPA are instead single points on the r²SCAN+rVV10 structures. Each layer's type of structure is assumed, and it may never have been made in that form. The cell is hexagonal, with 5 atoms. In the polar form the planes are stacked as AbBcA from the bottom, so that the lower metal is fourfold and the upper one sixfold, and reversal swaps those. The polar shift is the middle anion's height over the metals' mean. A metal counts as sixfold if its second distance to that anion is under 1.38 times its first, unless both metals' are over 1.3 times and they have slid over 0.3 of the lattice constant from the stacking AbCaB. The barrier is the top of the path over the polar form, with that form's lattice held. Polarisations, energies and gaps weren't checked against measurements. r²SCAN+rVV10's polar displacements are 21% off those measured in bulk crystals."], "members": [{"member": "AlInSSe₂ (Se–Al–S–In–Se from the bottom)", "note": "HSE06's barrier is on r²SCAN's path and lattice, with both metals fourfold, since it's lower there. Its two polarities differ, and r²SCAN+rVV10's barrier back is 52 meV.", "r²SCAN+rVV10": 418.63, "r²SCAN": 433.5, "PBEsol": 247.23, "LDA": 239.57, "HSE06": 362.56}, {"member": "AlInSe₂Te (Se–Al–Te–In–Se from the bottom)", "note": "In PBEsol and LDA it's unstable, and is left out. In r²SCAN+rVV10, r²SCAN, PBEsol and LDA another form lies lower. Its two polarities differ, and r²SCAN+rVV10's barrier back is 62 meV. In r²SCAN+rVV10, r²SCAN, PBEsol and LDA its energies are single points with 18×18 k-points, which is finer than in most cases. Its HSE06 values are at 500 eV and 9×9 k-points, which is finer than in most cases. Its own record lists a doubt.", "r²SCAN+rVV10": 43.89, "r²SCAN": 64.18, "HSE06": 12.93}, {"member": "AlInSe₃ (Se–Al–Se–In–Se from the bottom)", "note": "In r²SCAN+rVV10, r²SCAN, PBEsol and LDA another form lies lower. Its two polarities differ, and r²SCAN+rVV10's barrier back is 62 meV. In PBEsol and LDA its energies are single points with 18×18 k-points, which is finer than in most cases.", "r²SCAN+rVV10": 255.85, "r²SCAN": 279.25, "PBEsol": 93.39, "LDA": 94.41, "HSE06": 212.64, "RPA@PBEsol": 212.01}], "agreement": {"margin": 0.5, "all methods": {"on_each_member's_sign": {"agree": 3, "disagree": 0}, "on_each_pair's_order": {"agree": 3, "disagree": 0}}, "r²SCAN against r²SCAN+rVV10": {"on_each_member's_sign": {"agree": 3, "disagree": 0}, "on_each_pair's_order": {"agree": 3, "disagree": 0}, "mean_difference": 19.5, "mean_absolute_difference_as_percent_of_the_mean_size": 8.2, "mean_absolute_difference_in_changes_between_members_as_percent_of_their_mean_size": 2.3}, "HSE06 against r²SCAN+rVV10": {"on_each_member's_sign": {"agree": 3, "disagree": 0}, "on_each_pair's_order": {"agree": 3, "disagree": 0}, "mean_difference": -43.4, "mean_absolute_difference_as_percent_of_the_mean_size": 18.1, "mean_absolute_difference_in_changes_between_members_as_percent_of_their_mean_size": 6.7}, "PBEsol against r²SCAN+rVV10": {"on_each_member's_sign": {"agree": 2, "disagree": 0}, "on_each_pair's_order": {"agree": 1, "disagree": 0}, "mean_difference": -167.0, "mean_absolute_difference_as_percent_of_the_mean_size": 49.5, "mean_absolute_difference_in_changes_between_members_as_percent_of_their_mean_size": 5.5}, "LDA against r²SCAN+rVV10": {"on_each_member's_sign": {"agree": 2, "disagree": 0}, "on_each_pair's_order": {"agree": 1, "disagree": 0}, "mean_difference": -170.0, "mean_absolute_difference_as_percent_of_the_mean_size": 50.5, "mean_absolute_difference_in_changes_between_members_as_percent_of_their_mean_size": 10.8}}}, {"quantity": "the energy with sixfold metals and the middle anion centred (AbCaB) over the polar form's, on that form's lattice, in meV per cell", "methods_and_checks": ["Plane-wave PAW DFT in VASP, for free-standing layers with static nuclei, each in its method's own structure. Any values in HSE06 or the RPA are instead single points on the r²SCAN+rVV10 structures. Each layer's type of structure is assumed, and it may never have been made in that form. The cell is hexagonal, with 5 atoms. In the polar form the planes are stacked as AbBcA from the bottom, so that the lower metal is fourfold and the upper one sixfold, and reversal swaps those. The polar shift is the middle anion's height over the metals' mean. A metal counts as sixfold if its second distance to that anion is under 1.38 times its first, unless both metals' are over 1.3 times and they have slid over 0.3 of the lattice constant from the stacking AbCaB. The barrier is the top of the path over the polar form, with that form's lattice held. Polarisations, energies and gaps weren't checked against measurements. r²SCAN+rVV10's polar displacements are 21% off those measured in bulk crystals."], "members": [{"member": "AlInSSe₂ (Se–Al–S–In–Se from the bottom)", "note": "HSE06's barrier is on r²SCAN's path and lattice, with both metals fourfold, since it's lower there. Its two polarities differ, and r²SCAN+rVV10's barrier back is 52 meV.", "r²SCAN+rVV10": 561.14, "r²SCAN": 621.7, "PBEsol": 366.48, "LDA": 343.97, "HSE06": 584.65}, {"member": "AlInSe₂Te (Se–Al–Te–In–Se from the bottom)", "note": "In PBEsol and LDA it's unstable, and is left out. In r²SCAN+rVV10, r²SCAN, PBEsol and LDA another form lies lower. Its two polarities differ, and r²SCAN+rVV10's barrier back is 62 meV. In r²SCAN+rVV10, r²SCAN, PBEsol and LDA its energies are single points with 18×18 k-points, which is finer than in most cases. Its HSE06 values are at 500 eV and 9×9 k-points, which is finer than in most cases. Its own record lists a doubt.", "r²SCAN+rVV10": 69.03, "r²SCAN": 120.5, "HSE06": 91.05}, {"member": "AlInSe₃ (Se–Al–Se–In–Se from the bottom)", "note": "In r²SCAN+rVV10, r²SCAN, PBEsol and LDA another form lies lower. Its two polarities differ, and r²SCAN+rVV10's barrier back is 62 meV. In PBEsol and LDA its energies are single points with 18×18 k-points, which is finer than in most cases.", "r²SCAN+rVV10": 335.28, "r²SCAN": 392.61, "PBEsol": 146.72, "LDA": 132.5, "HSE06": 353.05}], "agreement": {"margin": 0.5, "all methods": {"on_each_member's_sign": {"agree": 3, "disagree": 0}, "on_each_pair's_order": {"agree": 3, "disagree": 0}}, "r²SCAN against r²SCAN+rVV10": {"on_each_member's_sign": {"agree": 3, "disagree": 0}, "on_each_pair's_order": {"agree": 3, "disagree": 0}, "mean_difference": 56.5, "mean_absolute_difference_as_percent_of_the_mean_size": 17.5, "mean_absolute_difference_in_changes_between_members_as_percent_of_their_mean_size": 1.8}, "HSE06 against r²SCAN+rVV10": {"on_each_member's_sign": {"agree": 3, "disagree": 0}, "on_each_pair's_order": {"agree": 3, "disagree": 0}, "mean_difference": 21.1, "mean_absolute_difference_as_percent_of_the_mean_size": 6.6, "mean_absolute_difference_in_changes_between_members_as_percent_of_their_mean_size": 1.2}, "PBEsol against r²SCAN+rVV10": {"on_each_member's_sign": {"agree": 2, "disagree": 0}, "on_each_pair's_order": {"agree": 1, "disagree": 0}, "mean_difference": -192.0, "mean_absolute_difference_as_percent_of_the_mean_size": 42.8, "mean_absolute_difference_in_changes_between_members_as_percent_of_their_mean_size": 2.7}, "LDA against r²SCAN+rVV10": {"on_each_member's_sign": {"agree": 2, "disagree": 0}, "on_each_pair's_order": {"agree": 1, "disagree": 0}, "mean_difference": -210.0, "mean_absolute_difference_as_percent_of_the_mean_size": 46.8, "mean_absolute_difference_in_changes_between_members_as_percent_of_their_mean_size": 6.4}}}, {"quantity": "the polar shift, in Å", "methods_and_checks": ["Plane-wave PAW DFT in VASP, for free-standing layers with static nuclei, each in its method's own structure. Any values in HSE06 or the RPA are instead single points on the r²SCAN+rVV10 structures. Each layer's type of structure is assumed, and it may never have been made in that form. The cell is hexagonal, with 5 atoms. In the polar form the planes are stacked as AbBcA from the bottom, so that the lower metal is fourfold and the upper one sixfold, and reversal swaps those. The polar shift is the middle anion's height over the metals' mean. A metal counts as sixfold if its second distance to that anion is under 1.38 times its first, unless both metals' are over 1.3 times and they have slid over 0.3 of the lattice constant from the stacking AbCaB. The barrier is the top of the path over the polar form, with that form's lattice held. Polarisations, energies and gaps weren't checked against measurements. r²SCAN+rVV10's polar displacements are 21% off those measured in bulk crystals."], "members": [{"member": "AlInSSe₂ (Se–Al–S–In–Se from the bottom)", "note": "HSE06's barrier is on r²SCAN's path and lattice, with both metals fourfold, since it's lower there. Its two polarities differ, and r²SCAN+rVV10's barrier back is 52 meV.", "r²SCAN+rVV10": 0.261, "r²SCAN": 0.26, "PBEsol": 0.279, "LDA": 0.281}, {"member": "AlInSe₂Te (Se–Al–Te–In–Se from the bottom)", "note": "In PBEsol and LDA it's unstable, and is left out. In r²SCAN+rVV10, r²SCAN, PBEsol and LDA another form lies lower. Its two polarities differ, and r²SCAN+rVV10's barrier back is 62 meV. In r²SCAN+rVV10, r²SCAN, PBEsol and LDA its energies are single points with 18×18 k-points, which is finer than in most cases. Its HSE06 values are at 500 eV and 9×9 k-points, which is finer than in most cases. Its own record lists a doubt.", "r²SCAN+rVV10": 0.29, "r²SCAN": 0.291}, {"member": "AlInSe₃ (Se–Al–Se–In–Se from the bottom)", "note": "In r²SCAN+rVV10, r²SCAN, PBEsol and LDA another form lies lower. Its two polarities differ, and r²SCAN+rVV10's barrier back is 62 meV. In PBEsol and LDA its energies are single points with 18×18 k-points, which is finer than in most cases.", "r²SCAN+rVV10": 0.275, "r²SCAN": 0.275, "PBEsol": 0.294, "LDA": 0.294}], "agreement": {"margin": 0.01, "all methods": {"on_each_member's_sign": {"agree": 3, "disagree": 0}, "on_each_pair's_order": {"agree": 3, "disagree": 0}}, "r²SCAN against r²SCAN+rVV10": {"on_each_member's_sign": {"agree": 3, "disagree": 0}, "on_each_pair's_order": {"agree": 3, "disagree": 0}, "mean_difference": 0.0, "mean_absolute_difference_as_percent_of_the_mean_size": 0.2, "mean_absolute_difference_in_changes_between_members_as_percent_of_their_mean_size": 6.9}, "PBEsol against r²SCAN+rVV10": {"on_each_member's_sign": {"agree": 2, "disagree": 0}, "on_each_pair's_order": {"agree": 1, "disagree": 0}, "mean_difference": 0.0185, "mean_absolute_difference_as_percent_of_the_mean_size": 6.9, "mean_absolute_difference_in_changes_between_members_as_percent_of_their_mean_size": 7.1}, "LDA against r²SCAN+rVV10": {"on_each_member's_sign": {"agree": 2, "disagree": 0}, "on_each_pair's_order": {"agree": 1, "disagree": 0}, "mean_difference": 0.0195, "mean_absolute_difference_as_percent_of_the_mean_size": 7.3, "mean_absolute_difference_in_changes_between_members_as_percent_of_their_mean_size": 7.1}}}, {"quantity": "the gap, in eV", "methods_and_checks": ["Plane-wave PAW DFT in VASP, for free-standing layers with static nuclei, each in its method's own structure. Any values in HSE06 or the RPA are instead single points on the r²SCAN+rVV10 structures. Each layer's type of structure is assumed, and it may never have been made in that form. The cell is hexagonal, with 5 atoms. In the polar form the planes are stacked as AbBcA from the bottom, so that the lower metal is fourfold and the upper one sixfold, and reversal swaps those. The polar shift is the middle anion's height over the metals' mean. A metal counts as sixfold if its second distance to that anion is under 1.38 times its first, unless both metals' are over 1.3 times and they have slid over 0.3 of the lattice constant from the stacking AbCaB. The barrier is the top of the path over the polar form, with that form's lattice held. Polarisations, energies and gaps weren't checked against measurements. r²SCAN+rVV10's polar displacements are 21% off those measured in bulk crystals."], "members": [{"member": "AlInSSe₂ (Se–Al–S–In–Se from the bottom)", "note": "HSE06's barrier is on r²SCAN's path and lattice, with both metals fourfold, since it's lower there. Its two polarities differ, and r²SCAN+rVV10's barrier back is 52 meV.", "r²SCAN+rVV10": 1.654, "r²SCAN": 1.668, "PBEsol": 1.116, "PBEsol with spin–orbit coupling": 0.982, "LDA": 1.092, "HSE06": 1.946}, {"member": "AlInSe₂Te (Se–Al–Te–In–Se from the bottom)", "note": "In PBEsol and LDA it's unstable, and is left out. In r²SCAN+rVV10, r²SCAN, PBEsol and LDA another form lies lower. Its two polarities differ, and r²SCAN+rVV10's barrier back is 62 meV. In r²SCAN+rVV10, r²SCAN, PBEsol and LDA its energies are single points with 18×18 k-points, which is finer than in most cases. Its HSE06 values are at 500 eV and 9×9 k-points, which is finer than in most cases. Its own record lists a doubt.", "r²SCAN+rVV10": 0.349, "r²SCAN": 0.339, "HSE06": 0.568}, {"member": "AlInSe₃ (Se–Al–Se–In–Se from the bottom)", "note": "In r²SCAN+rVV10, r²SCAN, PBEsol and LDA another form lies lower. Its two polarities differ, and r²SCAN+rVV10's barrier back is 62 meV. In PBEsol and LDA its energies are single points with 18×18 k-points, which is finer than in most cases.", "r²SCAN+rVV10": 1.522, "r²SCAN": 1.522, "PBEsol": 1.004, "PBEsol with spin–orbit coupling": 0.886, "LDA": 0.983, "HSE06": 1.816}], "agreement": {"margin": 0.02, "all methods": {"on_each_member's_sign": {"agree": 3, "disagree": 0}, "on_each_pair's_order": {"agree": 3, "disagree": 0}}, "r²SCAN against r²SCAN+rVV10": {"on_each_member's_sign": {"agree": 3, "disagree": 0}, "on_each_pair's_order": {"agree": 3, "disagree": 0}, "mean_difference": 0.00133, "mean_absolute_difference_as_percent_of_the_mean_size": 0.7, "mean_absolute_difference_in_changes_between_members_as_percent_of_their_mean_size": 1.8}, "HSE06 against r²SCAN+rVV10": {"on_each_member's_sign": {"agree": 3, "disagree": 0}, "on_each_pair's_order": {"agree": 3, "disagree": 0}, "mean_difference": 0.268, "mean_absolute_difference_as_percent_of_the_mean_size": 22.8, "mean_absolute_difference_in_changes_between_members_as_percent_of_their_mean_size": 5.7}, "PBEsol against r²SCAN+rVV10": {"on_each_member's_sign": {"agree": 2, "disagree": 0}, "on_each_pair's_order": {"agree": 1, "disagree": 0}, "mean_difference": -0.528, "mean_absolute_difference_as_percent_of_the_mean_size": 33.2, "mean_absolute_difference_in_changes_between_members_as_percent_of_their_mean_size": 15.2}, "PBEsol with spin–orbit coupling against r²SCAN+rVV10": {"on_each_member's_sign": {"agree": 2, "disagree": 0}, "on_each_pair's_order": {"agree": 1, "disagree": 0}, "mean_difference": -0.654, "mean_absolute_difference_as_percent_of_the_mean_size": 41.2, "mean_absolute_difference_in_changes_between_members_as_percent_of_their_mean_size": 27.3}, "LDA against r²SCAN+rVV10": {"on_each_member's_sign": {"agree": 2, "disagree": 0}, "on_each_pair's_order": {"agree": 1, "disagree": 0}, "mean_difference": -0.55, "mean_absolute_difference_as_percent_of_the_mean_size": 34.7, "mean_absolute_difference_in_changes_between_members_as_percent_of_their_mean_size": 17.4}}}]}